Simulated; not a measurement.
{"formula": "La3Ag9Ga2", "space_group": "Immm", "property": "electric field gradients and quadrupole couplings", "method": {"name": "r²SCAN", "program": "dft", "known_error": "In our tests on 74 crystals, 83 quadrupole couplings of various elements lay typically 10% from the measured ones, and within 25% four times in five, though small ones can be far off."}, "notes": ["The gradients are for atoms at rest. Vzz is the tensor's principal value of largest size. A coupling is the size of eQVzz/h, for the isotope's tabulated quadrupole moment Q (Stone, IAEA, INDC(NDS)-0833, 2021). A site's number counts its element's sites in the structure's order."], "caution": "Some of these results are doubtful; see the notes after them.", "structure": {"cell": {"a": 4.692, "b": 9.941, "c": 13.073}, "sites": [["La", "2a", 0, 0, 0], ["La", "4i", 0, 0, 0.3093], ["Ag", "2d", 0.5, 0, 0.5], ["Ag", "8l", 0, 0.2777, 0.1242], ["Ag", "8l", 0, 0.3612, 0.332], ["Ga", "4h", 0, 0.2099, 0.5]], "relaxed_in": "r²SCAN", "starting_structure": "a guess, made by putting other elements into a known structure and scaling its cell"}, "values": {"sites": {"La1": {"Vzz_1e21_V_per_m2": 1.97, "asymmetry": 0.93, "isotope": "139La", "quadrupole_coupling_size_MHz": 9.81, "highest_NQR_line_MHz": 1.91}, "La2": {"Vzz_1e21_V_per_m2": -6.22, "asymmetry": 0.51, "isotope": "139La", "quadrupole_coupling_size_MHz": 31.0, "highest_NQR_line_MHz": 6.46}, "Ag1": {"Vzz_1e21_V_per_m2": 3.78, "asymmetry": 0.92}, "Ag2": {"Vzz_1e21_V_per_m2": 7.96, "asymmetry": 0.57}, "Ag3": {"Vzz_1e21_V_per_m2": -7.34, "asymmetry": 0.33}, "Ga": {"Vzz_1e21_V_per_m2": -4.82, "asymmetry": 0.13, "Vzz_axis": "along c", "isotope": "69Ga", "quadrupole_coupling_size_MHz": 19.9, "highest_NQR_line_MHz": 9.99}}}, "ground_state": {"method": "r²SCAN", "program": "dft", "energy_above_hull_meV_per_atom": 91, "magnetic_order": "none"}, "notes_on_the_results": {"notes": ["By Löwdin's projections, Ga's p orbital along the axis of Vzz holds 0.95 electrons, and the two across it 0.86 each on average. These counts move charge from anions to cations, so they compare only between sites with like neighbours, and to about 0.03 electron. In our tests an imbalance of under 0.2 electron followed the gradient poorly.", "At La1, La2, Ag1, Ag2 and Ag3, a coarser mesh of k-points may change the gradient by up to a quarter, or by 0.04 × 10²¹ V/m² where it is small.", "Where the asymmetry is near 1, Vzz's sign and axis say little."]}, "run_times": {"this_property": ["r²SCAN single point with electric field gradients, 2 runs (14 atoms): 10 s (288 k-points) and 24 s (675 k-points) on 16 vCPUs (AMD EPYC).", "r²SCAN single point (14 atoms, 288 k-points): 11 s on 16 vCPUs (AMD EPYC).", "Together these used 12 vCPU-minutes."]}}